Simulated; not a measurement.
{"formula": "CaGa2", "space_group": "P6/mmm", "property": "orbital make-up of the electronic states", "method": {"name": "r²SCAN, with Löwdin's projections of the states", "program": "our DFT code", "known_error": "In our tests on 61 crystals, our DFT code and VASP agreed within 0.05 eV on a centre and 1 point on a share nine times in ten, but another choice of orbitals often changes a share by 10 to 60% of itself, and typically moves a centre by 0.1 eV, or by 0.3 for an early metal's d and 0.7 for a metal's p."}, "notes": ["Our DFT code projects the states on free atoms' orbitals, made orthogonal by Löwdin's method, and our own script averages over energy, so counts and shares are approximate.", "A shell's centre is the mean energy of the middle 80% of its filled states, over all its element's atoms, and its marks are the means around their 10% and 90% points. Its count includes its share of the bonds, so a formally empty shell has one too.", "Energies are from the Fermi level, and states are counted down to −17 eV. A shell may have gaps between its marks, so its centre is a mean and needn't be a level. Weight in a distant band can pull a mark far out, and the centre too.", "Densities of states are of both spins, and are converged to about 5%, except beside narrow peaks and in dips. Those at the Fermi level are averaged over about 0.1 eV, so beside a steep edge they take in its tail.", "The rest of the states lies in shells that aren't named, such as most elements' outer s, or in no orbital, as between the atoms. Most metals' empty p shells aren't projected on, so their neighbours' counts and shares take in part of that weight.", "The empty d shell of Ca is projected on for the shares, and not for the counts.", "The d shell of Ca is wide enough to take in part of the neighbours' states, so its weight at the Fermi level can be too high.", "The remaining notes are on the crystal's structure and ground state.", "A real form can lie above another if it is made at high pressure or temperature. DFT can also misrank two forms, as r²SCAN puts rutile above anatase, and hcp Co above bcc."], "caution": "The crystal's structure or ground state is in some doubt; see the notes after the results.", "structure": {"cell": {"a": 4.243, "c": 4.391}, "sites": [["Ca", "1a", 0, 0, 0], ["Ga", "2d", "1/3", "2/3", 0.5]], "relaxed_in": "r²SCAN", "starting_structure": "a calculated one from the Materials Project"}, "values": {"filled_shells": {"Ga 4s": {"electrons_per_atom": 1.1, "centre_eV": -6.72, "lower_mark_eV": -9.0, "upper_mark_eV": -2.9}, "Ga 4p": {"electrons_per_atom": 2.6, "centre_eV": -2.4, "lower_mark_eV": -6.8, "upper_mark_eV": -0.4}}, "states_at_the_fermi_level_per_eV_per_atom": 0.45, "mean_states_per_eV_per_atom_in_ranges_from_the_fermi_level": {"−1.5 to 0 eV": 0.53, "−0.3 to 0 eV": 0.49, "0 to 0.3 eV": 0.36, "0 to 1.5 eV": 0.31}, "shares_at_the_fermi_level_percent": {"Ga 4p": 65, "Ca 3d": 31, "Ga 4s": 1, "the rest": 3}, "states_at_the_fermi_level_per_eV_per_atom_of_its_element": {"Ca 3d": 0.43, "Ga 4s": 0.005, "Ga 4p": 0.44}}, "ground_state": {"method": "r²SCAN", "program": "our DFT code", "energy_above_hull_meV_per_atom": 20, "magnetic_order": "none"}, "notes_on_the_results": {"notes": ["Within 1.5 eV of the Fermi level the density of states, per eV and atom and averaged over about 0.1 eV, is highest (0.65) at −1.35 eV. It stays above half of that from −2.78 to +0.23 eV, which reaches beyond those 1.5 eV. Within 1.5 eV of the Fermi level it is lowest (0.26) at +0.50 eV.", "The remaining notes are on the crystal's structure and ground state.", "The crystal lies 20 meV per atom above another structure of this formula, one from the Materials Project in space group P6_3/mmc."]}, "run_times": {"this_property": ["Our DFT code, r²SCAN single point with density of states, 2 runs (3 atoms, 800 k-points, 4,860-point k-mesh for the density of states): 10 to 11 s each on 4 vCPUs (AMD EPYC).", "Of these, the runs added for the analysis of the shells (methods run: r²SCAN) used 44 vCPU-seconds.", "Of these, the runs added for the analysis of the Fermi level (methods run: r²SCAN) used 40 vCPU-seconds.", "A calculation may also rest on runs that weren't added for it."]}}